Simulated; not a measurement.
{"formula": "CaY3Ti4O12", "space_group": "P1", "property": "surface energy and band edges", "of": {"face": "(0 1 0)", "terminations": ["2 O, with Ca at 0.73 Å beneath it as cut", "O, with O at 0.08 Å and Y at 0.72 Å beneath it as cut"]}, "method": {"name": "r²SCAN+U (U = 1.4 eV on Ti) on a slab", "program": "dft"}, "notes": ["The slab's two sides differ, so its energy and stress are their means, and any pair of numbers is in the order of the terminations.", "With a U, the d or f electrons at a face may have several states, and no other was sought.", "The slab is bare and stoichiometric. A learned potential (PET-OMat) chose its cut.", "The remaining notes are on the crystal's structure and ground state.", "r²SCAN+U can choose the wrong magnetic order, or give one to a crystal that really has none.", "A U can give moments to a compound with one d electron that really has none, as it does the metal SrVO₃, and VO₂, whose ions really pair.", "With a U, an order of the d orbitals can distort a crystal far more than it really does."], "caution": "Some of these results are doubtful; see the notes after them.", "structure": {"cell": {"a": 5.355, "b": 5.631, "c": 7.667, "alpha": 89.85, "beta": 89.94, "gamma": 89.98}, "sites": [["Ca", "1a", 0, 0, 0], ["Y", "1a", 0.4662, 0.5074, 0.9986], ["Y", "1a", 0.5052, 0.3702, 0.5043], ["Y", "1a", 0.968, 0.8672, 0.5053], ["Ti", "1a", 0.4833, 0.9393, 0.7532], ["Ti", "1a", 0.4843, 0.9397, 0.249], ["Ti", "1a", 0.9883, 0.4352, 0.7537], ["Ti", "1a", 0.9877, 0.4359, 0.2501], ["O", "1a", 0.0998, 0.4756, 0.4961], ["O", "1a", 0.1874, 0.7451, 0.8003], ["O", "1a", 0.1966, 0.7422, 0.1983], ["O", "1a", 0.2998, 0.2571, 0.7993], ["O", "1a", 0.3094, 0.2428, 0.1979], ["O", "1a", 0.3671, 0.9809, 0.495], ["O", "1a", 0.5866, 0.8998, 0.0111], ["O", "1a", 0.6792, 0.6468, 0.3174], ["O", "1a", 0.6844, 0.6281, 0.6989], ["O", "1a", 0.7817, 0.1301, 0.3178], ["O", "1a", 0.7869, 0.1276, 0.6937], ["O", "1a", 0.8704, 0.4063, 0.0095]], "relaxed_in": "r²SCAN+U (U = 1.4 eV on Ti)", "starting_structure": "a calculated one from the Materials Project", "slab": {"atoms": 60, "thickness_A": 16.9, "surface_cell": {"a": 5.36, "b": 7.67, "gamma": 89.9}}}, "values": {"mean_surface_energy_J_per_m2": null, "ionisation_energy_eV": null, "electron_affinity_eV": null}, "ground_state": {"method": "r²SCAN+U", "program": "dft", "energy_above_hull_meV_per_atom": 0, "magnetic_order": "ferrimagnetic", "kind_of_order_is_decided_in_this_method": false}, "notes_on_the_results": {"notes": ["Those differ slightly, which adds to the error of any difference between the runs, and can by itself fail a check.", "As cut, the slab has an electric field inside, from a polar cut or from charge that passes between its sides, and it wasn't relaxed. Another termination of this face needn't have one. Such a field tilts a slab's levels, and makes its energy depend on its thickness. So its figures are unreliable, and none is given as a value.", "The cut breaks 9.7 Ti–O (1.98 to 2.11 Å), 7.3 Ca–O (2.39 to 2.65 Å) and 7.3 Y–O (2.31 to 2.50 Å) bonds per nm², for the two new faces together.", "The remaining notes are on the crystal's structure and ground state.", "The crystal's relaxation began in space group Pm with 20 atoms in the primitive cell, and didn't keep that symmetry.", "Against the structure on which the magnetic orders were first compared, the lowest one's relaxation shifts atoms by up to 0.09 Å."], "on_the_method": {"known_error": "None applies, since it gives no value."}}, "run_times": {"this_property": ["The learned potential PET-OMat, first guess at the structure, which DFT may not use (20 atoms): 8 s on 4 vCPUs (AMD EPYC).", "The learned potential PET-OMat, screening and relaxations of candidate slabs, 5 runs: from 66 s (at most 96 atoms, 1 face) to 7.3 min (at most 96 atoms, 15 faces) on 16 vCPUs, summing to 15 min.", "r²SCAN+U single point, 22 runs (spin-polarised): from 41 s (20 atoms, 144 k-points) to 61 min (60 atoms, 110 k-points, cell with vacuum) on 16 vCPUs, summing to 4.2 h.", "r²SCAN+U relaxation in a fixed cell, 6 runs (spin-polarised): from 76 s (20 atoms, 140 k-points, 8 steps) to 9.9 min (60 atoms, 35 k-points, cell with vacuum, 6 steps) on 16 vCPUs, summing to 36 min.", "r²SCAN+U relaxation in a fixed cell, with its SCF unconverged (60 atoms, 20 k-points, spin-polarised, cell with vacuum): 29 min on 16 vCPUs (Intel Xeon).", "r²SCAN+U relaxation in a fixed cell (60 atoms, 20 k-points, spin-polarised, cell with vacuum, 10 steps): 2.3 h on 32 vCPUs (Intel Xeon).", "r²SCAN+U relaxation in a fixed cell (60 atoms, 49 k-points, spin-polarised, cell with vacuum, 2 steps): 64 min on 16 vCPUs (Intel Xeon).", "r²SCAN+U single point, 3 runs (60 atoms, spin-polarised, cell with vacuum): from 49 min to 58 min (both of those: 80 k-points) on 32 vCPUs (Intel Xeon), summing to 2.6 h.", "r²SCAN+U single point, 2 runs (60 atoms, 20 k-points, spin-polarised, cell with vacuum): 23 to 34 min each on 16 vCPUs (Intel Xeon).", "HSE06 single point with band energies (20 atoms, 32 k-points, bands at 3 k-points, spin-polarised): 2.5 min on 16 vCPUs (AMD EPYC).", "r²SCAN+U single point with band energies, 2 runs (20 atoms, bands at 1 k-point, spin-polarised): 21 s (32 k-points) and 39 s (80 k-points) on 16 vCPUs (Intel Xeon).", "HSE06 single point, 2 runs (40 atoms, spin-polarised, cell with vacuum): 1.8 h (12 k-points) and 5.2 h (16 k-points) on 16 vCPUs (Intel Xeon).", "Together these used 390 vCPU-hours.", "These runs were for 8 cuts of its faces together."]}}